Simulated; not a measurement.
{"formula": "ScTi4Fe5", "space_group": "P4/mmm", "property": "plasma frequency and Fermi velocity", "method": {"name": "r²SCAN", "program": "The DFT code and BoltzTraP2 26.3.1", "known_error": "In our tests on 28 metals, its plasma frequencies missed the measured ones by 13% in the median and were mostly too high, most of all in the magnets Fe and FeSn, at 1.7 and 2.6 times the measured."}, "notes": ["BoltzTraP2 interpolated the bands from 952 irreducible k-points. The sums over the Fermi surface are at 300 K, without spin–orbit coupling. The plasma frequency is Drude's, unscreened. All electrons are taken to have one mean free path λ, which isn't calculated. Correlations that make electrons heavier are left out.", "The remaining notes are on the crystal's structure and ground state.", "r²SCAN puts the magnetic metals Cr, Fe and Co too low in energy beside many of their compounds, so one that has been made can seem unstable, most of all where that element is among its competing phases."], "values": {"plasma_frequency_eV": 4.0, "rms_fermi_velocity_1e5_m_per_s": 6.14, "resistivity_times_mean_free_path_1e-16_ohm_m2": 19.0, "lowest_plasma_frequency_eV": 3.35, "highest_plasma_frequency_eV": 4.29, "resistivity_times_mean_free_path_along_best_axis_1e-16_ohm_m2": 16.6, "resistivity_times_mean_free_path_along_worst_axis_1e-16_ohm_m2": 26.8}, "structure": {"cell": {"a": 2.961, "c": 14.916}, "sites": [["Sc", "1a", 0, 0, 0], ["Ti", "2g", 0, 0, 0.2033], ["Ti", "2g", 0, 0, 0.4013], ["Fe", "1d", 0.5, 0.5, 0.5], ["Fe", "2h", 0.5, 0.5, 0.1134], ["Fe", "2h", 0.5, 0.5, 0.3059]], "relaxed_in": "r²SCAN", "starting_structure": "a calculated one from the Alexandria database"}, "ground_state": {"method": "r²SCAN", "program": "dft", "energy_above_hull_meV_per_atom": 59, "magnetic_order": "none"}, "notes_on_the_results": {"notes": ["The plasma frequency is 4.29 eV in the ab plane and 3.35 along c, with a root mean square of 4.00. On their own k-mesh, these sums have 0.21 states per eV and atom at the Fermi level.", "The resistivity times λ is 16.6 × 10⁻¹⁶ Ω m² in the ab plane and 26.8 along c, with a harmonic mean of 19.0."]}, "run_times": {"this_property": ["r²SCAN single point with band energies (10 atoms, 507 k-points, bands at 77 k-points): 17 s on 4 vCPUs (AMD EPYC).", "r²SCAN single point with band energies, 6 runs (10 atoms, 507 k-points): from 8 s (bands at 156 k-points) to 19 s (bands at 320 k-points) on 16 vCPUs (AMD EPYC), summing to 91 s.", "BoltzTraP2, band interpolation and Boltzmann transport, 4 runs (10 atoms, 7 bands): from 4 s (77 irreducible k-points) to 11 s (952 irreducible k-points) on 4 vCPUs (AMD EPYC), summing to 27 s.", "Together these used 27 vCPU-minutes."]}}